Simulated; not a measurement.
{"formula": "RbReCl6", "space_group": "C2/c", "property": "relaxed structure and formation energy", "method": {"name": "r²SCAN+rVV10", "program": "dft"}, "notes": ["A learned potential took the relaxation's first steps, and DFT finished it. No distortion of lower symmetry was looked for, except any that an order of spins or orbitals brings, so the crystal may be unstable against one.", "The values with spin–orbit coupling rest on a further run, with no atom moved and the spins started along c. All the others leave it out.", "The hull is built from a list of measured and predicted phases of these elements, in the same method. Most of those were relaxed by a learned potential and then loosely by DFT, which in a few left the potential's cell as it was.", "In our tests the cohesive energies of 22 transition metals missed by 0.4 eV per atom on average, and a compound carries its elements' errors in proportion.", "The states at the Fermi level are averaged over about 0.1 eV.", "A label such as Cl1 counts that element's sites, in the structure's order.", "The formation energy is relative to bcc Rb, hcp Re and Cl₂ molecules.", "Our list of phases has no other structure of this formula, so none was compared.", "Without a U, r²SCAN+rVV10 can turn an insulating oxide or halide with moments into a metal.", "The magnetic orders were compared without spin–orbit coupling, which is strong on Re, and can change which is lowest.", "r²SCAN+rVV10 can give a metal moments that are too large, or that the real one lacks, and can choose the wrong order."], "values": {"formation_energy_eV_per_atom": -1.295, "energy_above_hull_meV_per_atom": 1, "cohesive_energy_eV_per_atom": 3.38, "band_gap_eV": 0.0, "states_at_fermi_level_per_eV_per_atom": 0.5, "unenhanced_sommerfeld_coefficient_mJ_per_K2_per_mol_of_atoms": 1.18, "density_g_per_cm3": 3.95, "volume_Å3_per_atom": 25.43, "magnetic_order": "ferromagnetic", "kind_of_order_is_decided_in_this_method": true, "net_moment_μB_per_formula_unit": 2.0, "formation_energy_with_spin_orbit_eV_per_atom": -1.291, "band_gap_with_spin_orbit_eV": 0.0, "states_at_fermi_level_with_spin_orbit_per_eV_per_atom": 0.47, "dimensions_of_bonding": 3, "is_polar": false, "nearest_neighbours_Å": {"Re–Cl": 2.31, "Rb–Cl": 3.42}, "neighbours": {"Rb": "12 Cl at 3.42 to 3.54 Å [RbCl₁₂ anticuboctahedron]", "Re": "6 Cl (2 at 2.31 and 4 at 2.32 Å) [ReCl₆ octahedron]", "Cl1": "1 Re at 2.31 Å and 2 Rb at 3.49 and 3.54 Å", "Cl2": "1 Re at 2.32 Å and 2 Rb at 3.47 and 3.48 Å", "Cl3": "1 Re at 2.32 Å and 2 Rb at 3.42 and 3.45 Å"}, "lowest_mixture_of_other_formulas": [{"formula": "Rb2ReCl6", "space_group": "Fm-3m", "share_of_atoms": 0.562, "formation_energy_eV_per_atom": -1.675, "structure_is_by_analogy": true}, {"formula": "ReCl6", "space_group": "R-3", "share_of_atoms": 0.438, "formation_energy_eV_per_atom": -0.808, "structure_is_from": "the Materials Project"}], "energy_above_that_mixture_meV_per_atom": 1}, "structure": {"cell": {"a": 11.541, "b": 6.069, "c": 11.862, "beta": 101.61}, "sites": [["Rb", "4e", 0, 0.0983, 0.25], ["Re", "4c", 0.25, 0.25, 0], ["Cl", "8f", 0.0763, 0.3973, 0.8956], ["Cl", "8f", 0.1479, 0.0624, 0.5358], ["Cl", "8f", 0.2125, 0.4147, 0.1659]], "relaxed_in": "r²SCAN+rVV10", "before_relaxation": {"source": "a calculated one from the Alexandria database", "space_group": "C2/c", "cell": {"a": 12.027, "b": 6.526, "c": 12.403, "beta": 102.31}, "sites": [["Rb", "4e", 0, 0.0987, 0.25], ["Re", "4c", 0.25, 0.25, 0], ["Cl", "8f", 0.0808, 0.3836, 0.8969], ["Cl", "8f", 0.1531, 0.045, 0.5336], ["Cl", "8f", 0.2123, 0.4022, 0.1592]]}}, "notes_on_the_results": {"on_the_method": {"known_error": "On compounds with a large volume per atom in our tests, it missed measured formation enthalpies by 0.06 eV per atom and volumes by 1.7% on average. Its competing phases and elements may have used any of our builds. Put on one zero, their energies agreed within 0.13 meV per atom in nine of ten, but about one magnetic run in fifty ended in another state."}}, "run_times": {"relaxation_and_ground_state": ["The learned potential PET-MAD, first guess at the structure, which DFT may not use (16 atoms): 11 s on 4 vCPUs (AMD EPYC).", "r²SCAN+rVV10 single point (16 atoms, 24 k-points, spin-polarised): 15 s on 4 vCPUs (AMD EPYC).", "r²SCAN+rVV10 single point, 26 runs: from 5 s (16 atoms, 72 k-points, light settings) to 1.8 min (32 atoms, 54 k-points, spin-polarised, light settings) on 16 vCPUs, summing to 19 min.", "r²SCAN+rVV10 relaxation, 2 runs (spin-polarised): 27 s (16 atoms, 98 k-points, 5 steps) and 54 s (32 atoms, 24 k-points, 6 steps) on 16 vCPUs (Intel Xeon).", "r²SCAN+rVV10 single point with band energies, 2 runs (16 atoms, 256 k-points, spin-polarised): 30 s (bands at 50 k-points) and 38 s (bands at 183 k-points) on 16 vCPUs (Intel Xeon).", "r²SCAN+rVV10 single point with density of states (16 atoms, 50 k-points, 400-point k-mesh for the density of states, spin-polarised): 30 s on 16 vCPUs (Intel Xeon).", "r²SCAN+rVV10+SOC single point with density of states (16 atoms, 50 k-points, 400-point k-mesh for the density of states): 92 s on 16 vCPUs (Intel Xeon).", "Together these used 6.2 vCPU-hours."]}}